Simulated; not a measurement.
{"formula": "KHPo", "space_group": "Pm", "property": "electric field gradients and quadrupole couplings", "method": {"name": "r²SCAN+rVV10", "program": "dft", "known_error": "In our tests on 74 crystals, 83 quadrupole couplings of various elements lay typically 10% from the measured ones, and within 25% four times in five, though small ones can be far off."}, "notes": ["The gradients are for atoms at rest. Vzz is the tensor's principal value of largest size. A coupling is the size of eQVzz/h, for the isotope's tabulated quadrupole moment Q (Stone, IAEA, INDC(NDS)-0833, 2021). A site's number counts its element's sites in the structure's order.", "Spin–orbit coupling is left out, which can move the gradients at and beside Po. In our tests it moved some heavy elements' by next to nothing, and Bi's in Bi₂Se₃ by over half.", "We haven't compared a gradient at Po with measurement, so the known error doesn't cover it.", "Our tests had no ²H.", "The remaining notes are on the crystal's structure and ground state.", "The crystal's structure is within 0.1 Å of space group Amm2.", "Nearly all the compounds of Po from which the hull is built are copies of like elements' compounds, so a missing competing phase is likelier than usual."], "caution": "Some of these results are doubtful; see the notes after them.", "structure": {"cell": {"a": 5.606, "b": 6.456, "c": 5.639, "beta": 117.64}, "sites": [["K", "1a", 0, 0, 0], ["K", "1b", 0.3222, 0.5, 0.6849], ["H", "1a", 0.2399, 0, 0.6411], ["H", "1a", 0.3667, 0, 0.7729], ["Po", "2c", 0.6606, 0.2501, 0.3434]], "relaxed_in": "r²SCAN+rVV10", "starting_structure": "a guess, made by putting other elements into another crystal's structure, with its cell estimated from like compounds, by learned potentials and a fit to DFT's volumes"}, "values": {"sites": {"K1": {"Vzz_1e21_V_per_m2": 0.19, "asymmetry": 0.47, "Vzz_axis": "along b", "isotope": "39K", "quadrupole_coupling_size_MHz": 0.284, "highest_NQR_line_MHz": 0.147}, "K2": {"Vzz_1e21_V_per_m2": -0.31, "asymmetry": 0.89, "Vzz_axis": "at 83° to the line to its nearest atom, an H", "isotope": "39K", "quadrupole_coupling_size_MHz": 0.456, "highest_NQR_line_MHz": 0.256}, "H1": {"Vzz_1e21_V_per_m2": 3.02, "asymmetry": 0.01, "isotope": "2H", "quadrupole_coupling_size_MHz": 0.209, "highest_NQR_line_MHz": 0.157}, "H2": {"Vzz_1e21_V_per_m2": 3.01, "asymmetry": 0.01, "isotope": "2H", "quadrupole_coupling_size_MHz": 0.208, "highest_NQR_line_MHz": 0.157}, "Po": {"Vzz_1e21_V_per_m2": 173, "asymmetry": 0.07}}}, "ground_state": {"method": "r²SCAN+rVV10", "program": "dft", "energy_above_hull_meV_per_atom": 21, "magnetic_order": "none"}, "notes_on_the_results": {"notes": ["At K1, a coarser mesh of k-points changes the gradient by 5%.", "At H1, H2 and Po, a coarser mesh of k-points may change the gradient by up to a quarter, or by 0.04 × 10²¹ V/m² where it is small.", "Where the asymmetry is near 1, Vzz's sign and axis say little.", "The remaining notes are on the crystal's structure and ground state.", "The crystal's relaxation began in space group P1 with 6 atoms in the primitive cell, and ended within 0.03 Å of the higher symmetry of space group Pm."]}, "run_times": {"this_property": ["r²SCAN+rVV10 single point with electric field gradients, 2 runs (6 atoms): 30 s (1,056 k-points) and 36 s (2,160 k-points) on 16 vCPUs (Intel Xeon)."]}}